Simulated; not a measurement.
{"formula": "BaAgAuGeSe4", "space_group": "C2", "property": "Seebeck coefficient against doping and temperature", "of": {"carriers": "holes"}, "method": {"name": "Boltzmann equation at a constant relaxation time, on HSE06's bands with spin–orbit coupling, as our own script fitted them to its levels and r²SCAN's", "program": "The DFT code and BoltzTraP2 26.3.1", "known_error": "In our tests on 16 doped crystals with gaps under 1 eV in r²SCAN, it missed 66 measured coefficients by 20 μV/K in the median, and nine in ten by under 70."}, "notes": ["BoltzTraP2 interpolated the bands from 183 k-points that symmetry leaves distinct, and misses further points near the edges by about 1 meV.", "Each mass is that of one parabolic band with as many holes and the same conductivity or Seebeck coefficient. Those are of the holes alone, and count the undoped crystal's own among them.", "The values without an axis are for grains of all orientations side by side. In so low a symmetry the axes are the conductivity's principal ones, which are found anew at each doping and temperature.", "While one sign of carrier conducts, the coefficient depends on how the relaxation time changes with energy, and not on its length. The second set of values has scattering in proportion to the density of states, which in doped crystals missed measurements by more, nearly always falling short, and sometimes had the wrong sign.", "The highest power factor is sought among the dopings of 10¹⁷ to 10²¹ per cm³ that give the coefficient the carriers' own sign, and leave the Fermi level within 0.5 eV of the gap.", "Doping only moves the Fermi level in the static crystal's bands, which is crude at 10²¹ per cm³. Phonon drag and polarons are left out, and whether the crystal can be so doped or so heated isn't calculated.", "The remaining notes are on the crystal's structure and ground state.", "r²SCAN+rVV10 puts Cu's and Ag's filled d levels too high, so such a compound's gap is typically 0.6 to 1.1 eV too narrow, and can close."], "caution": "Some of these results are doubtful; see the notes after them.", "values": {"net_doping_per_cm3": [1e+18, 1e+19, 1e+20, 1e+21], "seebeck_coefficient_microvolt_per_K": {"300 K": [369, 182, 54, null], "600 K": [459, 265, 101, null], "900 K": [469, 317, 139, null]}, "seebeck_coefficient_with_scattering_by_density_of_states_microvolt_per_K": {"300 K": [321, 141, 31, null], "600 K": [409, 217, 63, null], "900 K": [431, 264, 92, null]}, "seebeck_coefficient_by_axis_microvolt_per_K": {"best conducting": {"300 K": [369, 182, 53, null], "600 K": [459, 265, 100, null], "900 K": [487, 316, 138, null]}, "second": {"300 K": [367, 180, 52, null], "600 K": [456, 262, 99, null], "900 K": [447, 314, 138, null]}, "third": {"300 K": [372, 185, 56, null], "600 K": [464, 270, 105, null], "900 K": [454, 322, 145, null]}}, "conductivity_over_relaxation_time_1e18_per_ohm_m_s": {"300 K": [0.077, 0.77, 7.1, null], "600 K": [0.074, 0.74, 6.9, null], "900 K": [0.076, 0.71, 6.6, null]}, "conductivity_over_relaxation_time_by_axis_1e18_per_ohm_m_s": {"best conducting": {"300 K": [0.12, 1.2, 11, null], "600 K": [0.12, 1.1, 11, null], "900 K": [0.12, 1.1, 10, null]}, "second": {"300 K": [0.061, 0.6, 5.3, null], "600 K": [0.058, 0.57, 5.2, null], "900 K": [0.059, 0.54, 5.0, null]}, "third": {"300 K": [0.051, 0.51, 5.0, null], "600 K": [0.05, 0.5, 4.9, null], "900 K": [0.054, 0.49, 4.8, null]}}, "undoped_seebeck_coefficient_microvolt_per_K": {"600 K": 90, "900 K": 65}, "undoped_seebeck_coefficient_with_scattering_by_density_of_states_microvolt_per_K": {"600 K": 215, "900 K": 182}, "undoped_seebeck_coefficient_by_axis_microvolt_per_K": {"best conducting": {"600 K": 373, "900 K": 262}, "second": {"600 K": -103, "900 K": -65}, "third": {"600 K": -95, "900 K": -74}}, "undoped_conductivity_over_relaxation_time_1e18_per_ohm_m_s": {"600 K": 0.001, "900 K": 0.026}, "undoped_conductivity_over_relaxation_time_by_axis_1e18_per_ohm_m_s": {"best conducting": {"600 K": 0.0012, "900 K": 0.032}, "second": {"600 K": 0.001, "900 K": 0.025}, "third": {"600 K": 0.00086, "900 K": 0.022}}, "undoped_carriers_of_each_sign_per_cm3": {"600 K": 7800000000000000.0, "900 K": 2.1e+17}, "fermi_level_below_the_valence_band_top_eV": {"300 K": [-0.05, 0.03, 0.19, null], "600 K": [-0.15, -0.02, 0.18, null], "900 K": [-0.27, -0.09, 0.16, null]}, "conductivity_mass_in_electron_masses": {"300 K": [0.36, 0.37, 0.4, null], "600 K": [0.38, 0.38, 0.41, null], "900 K": [0.4, 0.4, 0.42, null]}, "seebeck_mass_in_electron_masses": {"300 K": [0.38, 0.38, 0.39, null], "600 K": [0.38, 0.38, 0.39, null], "900 K": [0.39, 0.39, 0.4, null]}, "highest_power_factor_over_relaxation_time_1e10_W_per_m_K2_s": {"300 K": 2.7, "600 K": 7.4, "900 K": 13}, "doping_at_that_power_factor_per_cm3": {"300 K": 2e+19, "600 K": 6e+19, "900 K": 1e+20}, "seebeck_coefficient_at_that_power_factor_microvolt_per_K": {"300 K": 136, "600 K": 136, "900 K": 142}, "gap_of_these_bands_eV": 0.81}, "structure": {"cell": {"a": 9.983, "b": 8.336, "c": 6.89, "beta": 131.18}, "sites": [["Ag", "2a", 0, 0, 0], ["Ba", "2b", 0, 0.6793, 0.5], ["Au", "2a", 0, 0.3456, 0], ["Ge", "2b", 0, 0.175, 0.5], ["Se", "4c", 0.1827, 0.3394, 0.8778], ["Se", "4c", 0.1869, 0.0111, 0.4899]], "relaxed_in": "r²SCAN+rVV10", "starting_structure": "a calculated one from the Open Quantum Materials Database"}, "ground_state": {"method": "r²SCAN+rVV10", "program": "dft", "energy_above_hull_meV_per_atom": 9, "magnetic_order": "none"}, "notes_on_the_results": {"notes": ["The bands are r²SCAN's, corrected by a fit to HSE06's own levels at 38 k-points. Near the edges the fit misses a point that is left out of it by about 1 meV, on average.", "The bands have a gap of 0.81 eV, against a gap of 0.39 eV in r²SCAN with spin–orbit coupling. HSE06 was made self-consistent on a thin k-mesh, which can widen a narrow gap by about 0.05 eV.", "Within 0.3 eV of their top, the valence bands have maxima at the zone-boundary point k = (0, 1, 0) (one valley). Here k is in the reciprocal axes of the conventional cell. Valleys with a barrier of under 15 meV between them count as one.", "The undoped crystal's own electrons and holes change the coefficient by 10 μV/K or more up to 10¹⁸ per cm³ at 900 K, and the second set's often at heavier doping and lower temperature too. Those values hang on the gap, and on giving electrons and holes the same relaxation time.", "The undoped values hang on the gap, and the coefficient above all on the assumption that electrons and holes have the same relaxation time. At 600 K they hold only for a perfect crystal, since a real one's defects can outnumber so few carriers. At 300 K the gap is too wide for the sums to give them.", "A null Seebeck coefficient at one doping is where the Fermi level would lie over 0.5 eV beyond the gap, which wasn't calculated."]}, "run_times": {"this_property": ["r²SCAN single point, 2 runs (8 atoms): 13 s (45 k-points) and 34 s (180 k-points) on 4 vCPUs (AMD EPYC).", "r²SCAN single point with band energies (8 atoms, 96 k-points, bands at 150 k-points): 18 s on 16 vCPUs (AMD EPYC).", "r²SCAN single point with band energies (8 atoms, 96 k-points, bands at 5 k-points): 22 s on 4 vCPUs (AMD EPYC).", "r²SCAN+SOC single point with band energies, 4 runs (8 atoms, 100 k-points): from 20 s (bands at 8 k-points) to 55 s (bands at 74 k-points) on 16 vCPUs (AMD EPYC), summing to 3.0 min.", "Gaussian-process model of a hybrid's correction to the bands, 3 runs: 1 s each on 4 vCPUs (AMD EPYC), summing to 3 s.", "HSE06+SOC single point with band energies, 2 runs (8 atoms, 16 k-points, light settings): 2.3 min (bands at 12 k-points) and 2.8 min (bands at 18 k-points) on 16 vCPUs (AMD EPYC).", "BoltzTraP2, band interpolation and Boltzmann transport (8 atoms, 4 bands, 183 irreducible k-points): 4 s on 4 vCPUs (AMD EPYC).", "BoltzTraP2, band interpolation and search for valleys (8 atoms, 4 bands, 183 irreducible k-points): 3 s on 4 vCPUs (AMD EPYC).", "Together these used 2.3 vCPU-hours."]}}